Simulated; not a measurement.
{"formula": "Co2NiPtN", "space_group": "P4/mmm", "property": "electric field gradients and quadrupole couplings", "method": {"name": "r²SCAN", "program": "our DFT code", "known_error": "In our tests on 74 crystals, none a known magnet or with a U, 83 quadrupole couplings lay typically 10% from the measured ones, but small ones can be far off, and in four salts with nearly degenerate d orbitals Fe's Mössbauer splittings were mostly 1.6 to 3 times too large."}, "notes": ["The gradients are for atoms at rest. Vzz is the tensor's principal value of largest size. A coupling is the size of eQVzz/h, for the isotope's tabulated quadrupole moment Q (Stone, IAEA, INDC(NDS)-0833, 2021).", "Spin–orbit coupling is left out, which can move the gradients at and beside Pt. In our tests it moved some heavy elements' by next to nothing, and Bi's in Bi₂Se₃ by over half.", "The gradient at Ni is less sure than the known error says. In our repeats of gradients over 0.3 × 10²¹ V/m² that passed our other checks, our DFT code's and VASP's sizes differed by over a quarter at 17 of 48 sites of Ni and 12 of 44 of Ir, against 4% of all others.", "The gradients are those of the magnetic state, whose order, uneven filling of the orbitals or slight distortion can give a site a gradient or an asymmetry that the structure's symmetry forbids. Where it makes a site's atoms differ, the largest is given. An NQR line leaves out the hyperfine field of that order, which would split it.", "The remaining notes are on the crystal's structure and ground state.", "r²SCAN can give a metal moments that are too large, or that the real one lacks, and can choose the wrong order."], "caution": "Some of these results are doubtful; see the notes after them.", "values": {"sites": {"Co": {"Vzz_1e21_V_per_m2": -5.39, "asymmetry": 0.1, "Vzz_axis": "at right angles to c", "isotope": "59Co", "quadrupole_coupling_size_MHz": 54.8, "highest_NQR_line_MHz": 11.7}, "Ni": {"Vzz_1e21_V_per_m2": 0.89, "asymmetry": 0.0, "isotope": "61Ni", "quadrupole_coupling_size_MHz": 3.48, "highest_NQR_line_MHz": 1.74}, "Pt": {"Vzz_1e21_V_per_m2": null}, "N": {"Vzz_1e21_V_per_m2": 1.1, "asymmetry": 0.0, "isotope": "14N", "quadrupole_coupling_size_MHz": 0.542, "highest_NQR_line_MHz": 0.406}}}, "structure": {"cell": {"a": 3.773, "c": 3.834}, "sites": [["Co", "2e", 0, 0.5, 0.5], ["Ni", "1a", 0, 0, 0], ["Pt", "1c", 0.5, 0.5, 0], ["N", "1b", 0, 0, 0.5]], "relaxed_in": "r²SCAN", "starting_structure": "a calculated one from the Alexandria database"}, "ground_state": {"method": "r²SCAN", "program": "our DFT code", "energy_above_hull_meV_per_atom": 75, "magnetic_order": "ferromagnetic"}, "notes_on_the_results": {"notes": ["In 10²¹ V/m², Vzz comes out as −2.32 (asymmetry 0.00) at Pt. That isn't given as a value, since it's what is left of large parts that cancel, on which our codes have disagreed.", "Among the atoms of Co, Vzz lies along 2 different directions.", "By Löwdin's projections, Co's d orbitals hold 7.60 electrons, and dxy + dx²−y² − (dxz + dyz)/2 − dz² is −0.36, with z along the axis of Vzz. These counts move charge from anions to cations, so they compare only between sites with like neighbours, and to about 0.03 electron. A positive imbalance makes Vzz more positive, but uneven p orbitals, which aren't counted, often outweigh it.", "At Ni and N, a coarser mesh of k-points may change the gradient by up to a quarter, or by 0.04 × 10²¹ V/m² where it is small."]}, "run_times": {"this_property": ["Our DFT code, r²SCAN single point with electric field gradients, 2 runs (5 atoms, spin-polarised): 3.0 min (3,380 k-points) and 3.0 min (6,750 k-points) on 16 vCPUs.", "Our DFT code, r²SCAN single point with electric field gradients, with its SCF unconverged, 2 runs (5 atoms, 3,380 k-points, spin-polarised): 5.1 to 13 min each on 4 vCPUs.", "Our DFT code, r²SCAN single point (5 atoms, 1,568 k-points, spin-polarised): 5.5 min on 4 vCPUs (Intel Xeon).", "Together these used 3.2 vCPU-hours."]}}